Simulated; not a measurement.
{"formula": "BaAgNbSe4", "space_group": "P2_1/m", "property": "electric field gradients and quadrupole couplings", "method": {"name": "r²SCAN+rVV10", "program": "dft", "known_error": "In our tests on 74 crystals, 83 quadrupole couplings of various elements lay typically 10% from the measured ones, and within 25% four times in five, though small ones can be far off."}, "notes": ["The gradients are for atoms at rest. Vzz is the tensor's principal value of largest size. A coupling is the size of eQVzz/h, for the isotope's tabulated quadrupole moment Q (Stone, IAEA, INDC(NDS)-0833, 2021). A site's number counts its element's sites in the structure's order.", "The remaining notes are on the crystal's structure and ground state.", "r²SCAN+rVV10 puts Cu's and Ag's filled d levels too high, so such a compound's gap is typically 0.6 to 1.1 eV too narrow, and can close."], "structure": {"cell": {"a": 6.259, "b": 7.461, "c": 8.871, "beta": 104.79}, "sites": [["Ag", "2e", 0.1966, 0.25, 0.3533], ["Ba", "2e", 0.262, 0.25, 0.9206], ["Nb", "2e", 0.6958, 0.25, 0.3109], ["Se", "2e", 0.8526, 0.25, 0.0857], ["Se", "2e", 0.9611, 0.25, 0.5576], ["Se", "4f", 0.4562, -0.0065, 0.2737]], "relaxed_in": "r²SCAN+rVV10", "starting_structure": "a calculated one from the Alexandria database"}, "values": {"sites": {"Ag": {"Vzz_1e21_V_per_m2": -7.04, "asymmetry": 0.48}, "Ba": {"Vzz_1e21_V_per_m2": -6.61, "asymmetry": 0.54, "isotope": "137Ba", "quadrupole_coupling_size_MHz": 37.7, "highest_NQR_line_MHz": 19.8}, "Nb": {"Vzz_1e21_V_per_m2": -4.65, "asymmetry": 0.42, "Vzz_axis": "towards a neighbouring Se", "isotope": "93Nb", "quadrupole_coupling_size_MHz": 36.0, "highest_NQR_line_MHz": 5.92}, "Se1": {"Vzz_1e21_V_per_m2": 5.78, "asymmetry": 0.31}, "Se2": {"Vzz_1e21_V_per_m2": 13.2, "asymmetry": 0.34}, "Se3": {"Vzz_1e21_V_per_m2": 7.41, "asymmetry": 0.16}}}, "ground_state": {"method": "r²SCAN+rVV10", "program": "dft", "energy_above_hull_meV_per_atom": 70, "magnetic_order": "none"}, "notes_on_the_results": {"notes": ["By Löwdin's projections, Nb's d orbitals hold 3.98 electrons, and dxy + dx²−y² − (dxz + dyz)/2 − dz² is −0.11, with z along the axis of Vzz. These counts move charge from anions to cations, so they compare only between sites with like neighbours, and to about 0.03 electron. A positive imbalance makes Vzz more positive, but uneven p orbitals, which aren't counted, often outweigh it."]}, "run_times": {"this_property": ["r²SCAN+rVV10 single point with electric field gradients (14 atoms, 90 k-points): 14 s on 16 vCPUs (AMD EPYC).", "r²SCAN+rVV10 single point (14 atoms, 90 k-points): 21 s on 16 vCPUs (AMD EPYC).", "Together these used 9.3 vCPU-minutes."]}}